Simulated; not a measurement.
{"formula": "FeAl", "space_group": "P4/mmm", "property": "relaxed structure and ground state", "method": {"name": "r²SCAN", "program": "dft", "in_general": "The crystal is relaxed with density functional theory in a plane-wave PAW code, using r²SCAN, a meta-GGA functional, with spin. DFT starts from a learned potential's guess (PET-MAD or PET-OMat) where that lies near the starting structure, and from the starting structure too where the guess goes far. A few collinear magnetic orders are tried wherever a moment survives, and the relaxation keeps the starting symmetry unless such an order lowers it. All this is at 0 K, for perfectly ordered crystals, without zero-point energy, spin–orbit coupling, a Hubbard U or long-range dispersion forces.", "caveats": ["In our tests r²SCAN made most magnetic metals' net moments too large, a few by over half. A weak moment can be several times too large, and even a large one may not be real.", "r²SCAN puts the magnetic metals Cr, Fe and Co too low in energy beside many of their compounds, so one that has been made can seem unstable, most of all where that element is among its competing phases. In our tests, the formation energies of CoSb, Co₂P, Zr₂Co, HfCo₂, FeGe, FeSi and Cr₃Si lay about 0.1 to 0.2 eV per atom above measured ones, but those of Pt's alloys with Cr or Fe (CrPt₃, FePt, FePt₃ and Fe₃Pt) lay about as far below."]}, "notes": ["r²SCAN puts the magnetic metals Cr, Fe and Co too low in energy beside many of their compounds, so one that has been made can seem unstable, most of all where that element is among its competing phases. In our tests, the formation energies of CoSb, Co₂P, Zr₂Co, HfCo₂, FeGe, FeSi and Cr₃Si lay about 0.1 to 0.2 eV per atom above measured ones, but those of Pt's alloys with Cr or Fe (CrPt₃, FePt, FePt₃ and Fe₃Pt) lay about as far below.", "In our tests r²SCAN made most magnetic metals' net moments too large, a few by over half. A weak moment can be several times too large, and even a large one may not be real."], "structure": {"cell": {"a": 3.052, "c": 2.711}, "sites": [["Fe", "1a", 0, 0, 0], ["Al", "1d", 0.5, 0.5, 0.5]], "relaxed_in": "r²SCAN", "starting_structure": "a measured one from the Crystallography Open Database", "before_relaxation": {"space_group": "Pm-3m", "cell": {"a": 2.91}, "sites": [["Fe", "1a", 0, 0, 0], ["Al", "1b", 0.5, 0.5, 0.5]]}}, "values": {"volume_Å3_per_atom": 12.63, "density_g_per_cm3": 5.45, "formation_energy_eV_per_atom": -0.198, "cohesive_energy_eV_per_atom": 4.33, "band_gap_eV": 0.0, "magnetic_order": "antiferromagnetic", "net_spin_moment_μB_per_formula_unit": 0.0, "largest_atomic_spin_moment_μB": 2.27}, "measured": ["Measured at an unlisted temperature, in space group Pm-3m: a = 2.910 Å (Makhlouf et al., Journal of Magnetism and Magnetic Materials 135, 257, 1994; COD 1541193). The relaxed volume is 2.5% larger. The relaxed crystal is less symmetric than the measured one: its cell's shape differs by strains of up to 7.9%."], "notes_on_the_results": {"notes": ["Relaxed FeAl: space group P4/mmm, 2 atoms in the primitive cell, 12.63 Å³ per atom, 5.45 g/cm³", "The crystal began in space group Pm-3m with 2 atoms in the primitive cell, and lost some of that symmetry.", "Neighbours: Fe has 8 Al at 2.55 Å and 2 Fe at 2.71 Å. Al has 8 Fe at 2.55 Å and 2 Al at 2.71 Å.", "Formation energy: −0.198 eV per atom, from ferromagnetic bcc Fe (space group Im-3m) and fcc Al (space group Fm-3m).", "Cohesive energy: 4.33 eV per atom, from free atoms. The elements' own are Fe 4.67, Al 3.59. The calculated values leave out spin–orbit coupling.", "Magnetism: antiferromagnetic, with no net moment. Spins are parallel out to 2.71 Å, and opposed in all of the Fe–Fe pairs at 3.05 Å and in all at 4.08 Å. The spins form alternating (110) layers, 2.2 Å apart. The moments within atomic spheres, whose radii are about 0.4 of each atom's shortest bond and so grow with it, are Fe ±2.27 μB.", "This is the lowest state found from 15 collinear starts. On one structure from earlier in the search, far from the final one, rougher runs with fewer k-points give the states these energies in meV per Fe, by the share of Fe–Fe pairs that are opposed: this order (2/3 at 2.94 Å), −168; 1/3 at 2.94 Å, −76; all at 2.94 Å, −17.5; parallel, 0. With each relaxed and with the full k-points, this state lies 179 meV per Fe below parallel spins.", "Band gap (r²SCAN): none, so it is a metal. The density of states at the Fermi level, averaged over about 0.1 eV, is 0.50 per eV per atom."]}, "run_times": {"this_calculation": ["r²SCAN single point, 19 runs: from 2 s (2 atoms, 2,916 k-points, light settings) to 49 s (8 atoms, 864 k-points, spin-polarised, light settings) on 4 vCPUs, summing to 2.5 min.", "r²SCAN relaxation, 5 runs (spin-polarised): from 33 s (2 atoms, 4,000 k-points, 4 steps) to 46 s (2 atoms, 9,826 k-points, 2 steps) on 4 vCPUs, summing to 3.1 min.", "r²SCAN relaxation (4 atoms, 4,056 k-points, spin-polarised, 6 steps): 38 s on 16 vCPUs (AMD EPYC).", "r²SCAN single point with band energies (4 atoms, 4,056 k-points, bands at 375 k-points, spin-polarised): 10 s on 16 vCPUs (Intel Xeon).", "Together these used 35 vCPU-minutes."]}}